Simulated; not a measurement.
{"formula": "BiVO4", "space_group": "I4_1/a", "property": "an insulator's quasiparticle gap, with spin–orbit coupling", "method": {"name": "G₀W₀ with spin–orbit coupling, starting from the crystal as relaxed in r²SCAN", "program": "dft", "run_in": "G₀W₀ with spin–orbit coupling", "as_run": ["G₀W₀ from r²SCAN, by the DFT code, on the structure that r²SCAN relaxed in the DFT code, with the screening's full dependence on frequency and without phonons. Each band edge is then moved as spin–orbit coupling moves it in r²SCAN."], "by_quantity": ["band gap, least direct gap: G₀W₀ from r²SCAN, plus r²SCAN's shift by spin–orbit coupling"], "in_general": "One step of many-body perturbation theory corrects the band edges, usually r²SCAN's. With elements beyond Ni, each then moves as spin–orbit coupling moves it in r²SCAN. Excitons and phonons are left out. On 23 heavy-atom crystals it missed measured gaps by 0.2 eV on average and 0.9 at worst, mostly too wide. Beyond those, CsF's was 0.8 too narrow. Those tests extrapolated the basis, where this calculation takes the DFT code's correction for it, and their errors needn't hold where compact d or f levels form a band edge. The DFT code calculates the quasiparticle levels, and r²SCAN's with and without the coupling. Our own scripts extrapolate the first in k-points, apply the DFT code's correction for the incomplete basis, interpolate them onto the crystal's denser bands, and add the coupling's effect.", "caveats": ["No parameter was fitted to measurement, but r²SCAN is G₀W₀'s usual start here because it came nearest to measured gaps in tests, which may have included this crystal."]}, "notes": ["G₀W₀ from r²SCAN, by the DFT code, on the structure that r²SCAN relaxed in the DFT code, with the screening's full dependence on frequency and without phonons. Each band edge is then moved as spin–orbit coupling moves it in r²SCAN."], "caution": "Some of these results are doubtful; see the notes after them.", "structure": {"origin_choice": 2, "cell": {"a": 5.121, "c": 11.624}, "sites": [["Bi", "4a", 0, 0.25, 0.125], ["V", "4b", 0, 0.25, 0.625], ["O", "16f", 0.1391, -0.001, 0.2963]], "relaxed_in": "r²SCAN", "starting_structure": "a calculated one from the Materials Project"}, "values": {"band_gap_by_G₀W₀_plus_r²SCAN's_shift_by_spin–orbit_coupling_in_eV": 3.16, "least_direct_gap_by_G₀W₀_plus_r²SCAN's_shift_by_spin–orbit_coupling_in_eV": 3.24, "excess_of_the_least_direct_gap_over_the_band_gap_by_G₀W₀_plus_r²SCAN's_shift_by_spin–orbit_coupling_in_eV": 0.07}, "notes_on_the_results": {"notes": ["Band gap in G₀W₀, with spin–orbit coupling: 3.16 eV, indirect, from a point near k = (0.32, 0.35, 0) to a point near k = (0.08, 0.49, 0.01). The least direct gap is 3.24 eV, at a point near k = (0.11, 0.46, 0). Here k is in the reciprocal axes of the conventional cell. Without the coupling the band gap is 3.31 eV. The steps and the error that follow are of that gap.", "In r²SCAN, G₀W₀'s two edge states lie 2.42 eV apart. With bare exact exchange in place of r²SCAN's exchange and correlation they would lie 12.4 eV apart, so screening takes back 9.1 eV. The quasiparticles' weights Z are 0.75 at the top and 0.73 at the bottom.", "Convergence: 64 k-points, with the screening and the empty bands cut off at 100 eV, give an unconverged 3.48 eV between the final edge states. Extrapolating the mesh, from 27 and 64 points, changes that by −0.01 eV. The DFT code's own correction for the incomplete basis, taken from two further runs on that finer mesh, one without it and one with it and with the program's own choice of bands and screening cutoff, changes those states' separation by −0.16 eV. An edge lies between the mesh's points, where the correction is interpolated. The numerical error is about ±0.25 eV, mostly from the basis. That error's share from the basis isn't measured for this crystal, but is taken as 40% of the correction, and at least 0.25 eV.", "The compact d levels of V converge very slowly with the basis in GW, so where they form a band edge, the gap rests on the DFT code's correction for that basis, and may be off by a few tenths of an eV. But its accuracy isn't established for V, where the error may be larger."], "on_the_method": {"caveats": ["The compact d levels of V converge very slowly with the basis in GW, so where they form a band edge, the gap rests on the DFT code's correction for that basis, and may be off by a few tenths of an eV. But its accuracy isn't established for V, where the error may be larger.", "An edge lies between the mesh's points, where the correction is interpolated. The numerical error is about ±0.25 eV, mostly from the basis. That error's share from the basis isn't measured for this crystal, but is taken as 40% of the correction, and at least 0.25 eV."], "uncertainty_of_the_calculation": {"band gap": "0.25 eV"}}}, "run_times": {"this_calculation": ["G₀W₀@r²SCAN quasiparticle energies with their ground state (12 atoms, 3×3×3 k-mesh, 398 bands, 100 eV screening cutoff): 19 s on 4 vCPUs (Intel Xeon).", "G₀W₀@r²SCAN quasiparticle energies with their ground state (12 atoms, 4×4×4 k-mesh, 398 bands, 100 eV screening cutoff): 27 s on 16 vCPUs (AMD EPYC).", "G₀W₀@r²SCAN quasiparticle energies without the basis correction, with their ground state (12 atoms, 4×4×4 k-mesh, 398 bands, 100 eV screening cutoff): 40 s on 4 vCPUs (Intel Xeon).", "G₀W₀@r²SCAN quasiparticle energies with the basis correction, with their ground state (12 atoms, 4×4×4 k-mesh, 283 bands, 100 eV screening cutoff): 46 s on 4 vCPUs (Intel Xeon).", "r²SCAN single point with band energies, 2 runs (12 atoms, 75 k-points): 6 s (bands at 12 k-points) and 6 s (bands at 5 k-points) on 4 vCPUs (AMD EPYC).", "r²SCAN+SOC single point with band energies (12 atoms, 75 k-points, with a search for the band edges over many further k-points): 8 s on 16 vCPUs (Intel Xeon).", "Together these used 17 vCPU-minutes."]}}